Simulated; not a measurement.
{"formula": "Ba2FeO4", "space_group": "Pnma", "property": "electric field gradients and quadrupole couplings", "method": {"name": "r²SCAN+U (U = 2.5 eV on Fe)", "program": "dft", "known_error": "In our tests on 74 crystals, none a known magnet or with a U, 83 quadrupole couplings lay typically 10% from the measured ones, but small ones can be far off, and in four salts with nearly degenerate d orbitals Fe's Mössbauer splittings were mostly 1.6 to 3 times too large."}, "notes": ["The gradients are for atoms at rest. Vzz is the tensor's principal value of largest size. A coupling is the size of eQVzz/h, for the isotope's tabulated quadrupole moment Q (Stone, IAEA, INDC(NDS)-0833, 2021). A site's number counts its element's sites in the structure's order.", "The gradients are those of the magnetic state, whose order, uneven filling of the orbitals or slight distortion can give a site a gradient or an asymmetry that the structure's symmetry forbids. Where it makes a site's atoms differ, the largest is given. An NQR line leaves out the hyperfine field of that order, which would split it.", "The remaining notes are on the crystal's structure and ground state.", "In our tests on oxides, the gap in r²SCAN with a U missed measured ones by 0.5 eV on average, and was about as often too wide as too narrow.", "r²SCAN+U can choose the wrong magnetic order, or give one to a crystal that really has none."], "caution": "The crystal's structure or ground state is in some doubt; see the notes after the results.", "values": {"sites": {"Ba1": {"Vzz_1e21_V_per_m2": -14.1, "asymmetry": 0.19, "isotope": "137Ba", "quadrupole_coupling_size_MHz": 80.2, "highest_NQR_line_MHz": 40.3}, "Ba2": {"Vzz_1e21_V_per_m2": -3.81, "asymmetry": 0.44, "isotope": "137Ba", "quadrupole_coupling_size_MHz": 21.7, "highest_NQR_line_MHz": 11.2}, "Fe": {"Vzz_1e21_V_per_m2": 3.13, "asymmetry": 0.22}, "O1": {"Vzz_1e21_V_per_m2": 5.59, "asymmetry": 0.24, "Vzz_axis": "at 15° to its shortest bond (to Fe)", "isotope": "17O", "quadrupole_coupling_size_MHz": 3.46, "highest_NQR_line_MHz": 1.03}, "O2": {"Vzz_1e21_V_per_m2": 5.85, "asymmetry": 0.41, "Vzz_axis": "at 24° to its shortest bond (to Fe)", "isotope": "17O", "quadrupole_coupling_size_MHz": 3.62, "highest_NQR_line_MHz": 1.05}, "O3": {"Vzz_1e21_V_per_m2": 5.92, "asymmetry": 0.36, "Vzz_axis": "at 22° to its shortest bond (to Fe)", "isotope": "17O", "quadrupole_coupling_size_MHz": 3.66, "highest_NQR_line_MHz": 1.07}}}, "structure": {"cell": {"a": 7.663, "b": 5.988, "c": 10.262}, "sites": [["Ba", "4c", 0.0034, 0.25, 0.197], ["Ba", "4c", 0.151, 0.25, 0.5789], ["Fe", "4c", 0.2196, 0.25, 0.9182], ["O", "4c", 0.3302, 0.25, 0.0737], ["O", "4c", 0.4912, 0.25, 0.6124], ["O", "8d", 0.2103, 0.0131, 0.3582]], "relaxed_in": "r²SCAN+U (U = 2.5 eV on Fe)", "starting_structure": "a guess, made by putting other elements into another crystal's structure, and relaxing or resizing it with learned potentials"}, "ground_state": {"method": "r²SCAN+U", "program": "dft", "energy_above_hull_meV_per_atom": 39, "magnetic_order": "antiferromagnetic"}, "notes_on_the_results": {"notes": ["By Löwdin's projections, O1's p orbital along the axis of Vzz holds 1.55 electrons, and the two across it 1.71 each on average; O2's p orbital along the axis of Vzz holds 1.54 electrons, and the two across it 1.72 each on average; O3's p orbital along the axis of Vzz holds 1.54 electrons, and the two across it 1.71 each on average. These counts move charge from anions to cations, so they compare only between sites with like neighbours, and to about 0.03 electron. In our tests an imbalance of under 0.2 electron followed the gradient poorly.", "The remaining notes are on the crystal's structure and ground state.", "The crystal lies 39 meV per atom above another structure of this formula, one from our own calculations in space group Cmce.", "In rougher runs, whose k-points may differ, another magnetic order lies only 2.6 meV per Fe above the one that is given, and has a gap in r²SCAN+U that is about 0.3 eV narrower.", "The electrons with a U may settle in several states, and this is the lowest that a search found in this cell."]}, "run_times": {"this_property": ["r²SCAN+U single point with electric field gradients (56 atoms, 48 k-points, spin-polarised): 2.4 min on 16 vCPUs (AMD EPYC).", "r²SCAN+U single point (56 atoms, 48 k-points, spin-polarised): 4.1 min on 16 vCPUs (AMD EPYC).", "Together these used 1.7 vCPU-hours."]}}